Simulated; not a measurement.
{"formula": "Ni7GaSb2As2", "space_group": "I4/mmm", "property": "electric field gradients and quadrupole couplings", "method": {"name": "r²SCAN", "program": "our DFT code", "known_error": "In our tests on 74 crystals, 83 quadrupole couplings of various elements lay typically 10% from the measured ones, and within 25% four times in five, though small ones can be far off."}, "notes": ["The gradients are for atoms at rest. Vzz is the tensor's principal value of largest size. A coupling is the size of eQVzz/h, for the isotope's tabulated quadrupole moment Q (Stone, IAEA, INDC(NDS)-0833, 2021). A site's number counts its element's sites in the structure's order.", "Spin–orbit coupling is left out, which can move the gradients at and beside Sb. In our tests it moved some heavy elements' by next to nothing, and Bi's in Bi₂Se₃ by over half."], "caution": "Some of these results are doubtful; see the notes after them.", "structure": {"cell": {"a": 3.594, "c": 28.138}, "sites": [["Ni", "2a", 0, 0, 0], ["Ni", "4e", 0, 0, 0.1954], ["Ni", "8g", 0, 0.5, 0.0621], ["Ga", "2b", 0, 0, 0.5], ["Sb", "4e", 0, 0, 0.288], ["As", "4e", 0, 0, 0.113]], "relaxed_in": "r²SCAN", "starting_structure": "a calculated one from the Alexandria database"}, "values": {"sites": {"Ni1": {"Vzz_1e21_V_per_m2": -3.75, "asymmetry": 0.0, "isotope": "61Ni", "quadrupole_coupling_size_MHz": 14.7, "highest_NQR_line_MHz": 7.34}, "Ni2": {"Vzz_1e21_V_per_m2": -4.72, "asymmetry": 0.0, "isotope": "61Ni", "quadrupole_coupling_size_MHz": 18.5, "highest_NQR_line_MHz": 9.24}, "Ni3": {"Vzz_1e21_V_per_m2": 1.21, "asymmetry": 0.83, "isotope": "61Ni", "quadrupole_coupling_size_MHz": 4.75, "highest_NQR_line_MHz": 2.64}, "Ga": {"Vzz_1e21_V_per_m2": -0.81, "asymmetry": 0.0, "isotope": "69Ga", "quadrupole_coupling_size_MHz": 3.34, "highest_NQR_line_MHz": 1.67}, "Sb": {"Vzz_1e21_V_per_m2": 3.84, "asymmetry": 0.0, "isotope": "121Sb", "quadrupole_coupling_size_MHz": 50.4, "highest_NQR_line_MHz": 15.1}, "As": {"Vzz_1e21_V_per_m2": -8.57, "asymmetry": 0.0, "Vzz_axis": "along c (towards a neighbouring Ni)", "isotope": "75As", "quadrupole_coupling_size_MHz": 64.5, "highest_NQR_line_MHz": 32.2}}}, "ground_state": {"method": "r²SCAN", "program": "our DFT code", "energy_above_hull_meV_per_atom": 61, "magnetic_order": "none"}, "notes_on_the_results": {"notes": ["By Löwdin's projections, As's p orbital along the axis of Vzz holds 1.33 electrons, and the two across it 1.19 each on average. These counts move charge from anions to cations, so they compare only between sites with like neighbours, and to about 0.03 electron. In our tests an imbalance of under 0.2 electron followed the gradient poorly.", "The gradient at Ni1, Ni2 and Ni3 is less sure than the known error says. In our repeats of gradients over 0.3 × 10²¹ V/m² that passed our other checks, our DFT code's and VASP's sizes differed by over a quarter at 17 of 48 sites of Ni and 12 of 44 of Ir, against 4% of all others.", "At Ni1, Ni2, Ni3, Ga and Sb, a coarser mesh of k-points may change the gradient by up to a quarter, or by 0.04 × 10²¹ V/m² where it is small.", "Where the asymmetry is near 1, Vzz's sign and axis say little."]}, "run_times": {"this_property": ["Our DFT code, r²SCAN single point with electric field gradients (12 atoms, 1,323 k-points): 25 s on 16 vCPUs (Intel Xeon).", "Our DFT code, r²SCAN single point with electric field gradients (12 atoms, 484 k-points): 29 s on 4 vCPUs (Intel Xeon).", "Our DFT code, r²SCAN single point (12 atoms, 484 k-points): 54 s on 4 vCPUs (Intel Xeon).", "Together these used 12 vCPU-minutes."]}}